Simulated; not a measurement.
{"formula": "Ba4Zr3TiO12", "space_group": "I4mm", "property": "point defect", "of": {"defect": "O vacancy", "site": ["O", "2a", 0, 0, -0.0012]}, "method": {"name": "DD-RSH-CAM supercell at one k-point, with the atoms held where r²SCAN left them after a search in PBEsol, and corrected for its size", "program": "VASP 6.6.1, with our DFT code for the band gap and the permittivities, and pydefect 0.10.1 for the correction", "known_error": "Seven anion vacancies' levels were 0.2 eV from measured ones on average."}, "notes": ["VASP then ran DD-RSH-CAM on three of the defect's structures and on the perfect cell, with the atoms held. Those are the states that were stable in r²SCAN or might become so, and the hybrid hasn't tested any other charge. The valence-band top is the perfect cell's highest level, moved by r²SCAN's step from its k-point to the true top, and the gap of 5.3 eV is DD-RSH-CAM's by our DFT code. DD-RSH-CAM's share of exact exchange falls from 100% at short range to 21% at long range, which is the inverse of the crystal's electronic permittivity, and is half way between at 0.3 Å. Where a band edge is made of d levels whose shell isn't full, DD-RSH-CAM's gap can be far too wide: by 1 to 3 eV in the monoxides from MnO to NiO (Liu et al., 2020, J. Phys.: Condens. Matter 32, 015502). In our tests it is 0.7 eV too wide in TiO₂, whose shell is empty, and in LiCoO₂, whose cobalt has no moment, it is 6.5 eV where HSE06 gives 4.2.", "The remaining notes are on the crystal's structure and ground state.", "In a wide-gap oxide of Ti, V, Nb, Ta, Mo or W, the gap in r²SCAN is typically 0 to 15% below the measured edge of absorption, by our tests."], "caution": "Some of these results are doubtful; see the notes after them.", "structure": {"cell": {"a": 8.302, "c": 8.323}, "sites": [["Ba", "8c", 0.2495, 0.2495, 0], ["Zr", "2a", 0, 0, 0.2465], ["Zr", "4b", 0, 0.5, 0.2521], ["Ti", "2a", 0, 0, 0.7446], ["O", "2a", 0, 0, -0.0012], ["O", "2a", 0, 0, 0.5141], ["O", "4b", 0, 0.5, 0.0032], ["O", "8d", 0.2421, 0, 0.7533], ["O", "8d", 0.25, 0, 0.2558]], "relaxed_in": "r²SCAN", "starting_structure": "an ordered model of a disordered alloy, made by putting other elements into a structure from the Materials Project or the Crystallography Open Database and relaxing it with the learned potential PET-OMat"}, "values": {"host_band_gap_eV": 5.28, "stable_charges": [2, 1, 0], "further_charges_may_be_stable": true, "transition_levels": [{"charges": "+2/+1", "above_valence_band_eV": 4.17, "below_conduction_band_eV": 1.12}, {"charges": "+1/0", "above_valence_band_eV": 5.01, "below_conduction_band_eV": 0.28}]}, "ground_state": {"method": "r²SCAN", "program": "our DFT code", "energy_above_hull_meV_per_atom": 10, "magnetic_order": "none"}, "notes_on_the_results": {"notes": ["By its imaginary polar vibration the perfect crystal would distort at 0 K, and these numbers are for the undistorted form.", "Charges from +2 to 0 were calculated, in a supercell of 80 atoms whose images lie 11.7 Å apart. There, at one mean-value k-point, away from Γ, VASP relaxed eight defect structures with PBEsol, and then, with r²SCAN, the best at each charge that the defect held. A relaxation stops, often at its first step in the second functional, once it is predicted to gain under 4 meV more in the first or 8 meV in the second, and that gain is counted. One that runs out of steps may have up to 50 meV left. The size correction (after Kumagai and Oba) uses a static permittivity taken as 75 to over 200 by axis. In our DFT code's perturbation theory with r²SCAN a polar vibration is imaginary, at 68i cm⁻¹, so the crystal has no static permittivity of its own, and that vibration is taken as real and very soft. Of three sites it is on the one that is lowest at a charge of +2, by 0.00 and 0.98 eV in PBEsol. Its other charges were started only there, and on another site its levels may differ. Of the five sites that O has, only three were calculated.", "As the Fermi level rises through the gap, the defect's charge goes from +2 to +1, then 0. (+2/+1) lies 4.17 eV above the valence-band top and 1.12 eV below the conduction-band bottom. (+1/0) lies 5.01 eV above the valence-band top and 0.28 eV below the conduction-band bottom. No negative state was found to be stable in the gap.", "Counting from the valence-band top, the study from r²SCAN's energies, in HSE06's gap of 4.2 eV, has (+2/+1) at 3.80 eV; (+1/0) unsettled at 4.00 eV. That puts (+2/+1) 0.35 eV below HSE06's conduction-band bottom. That study's energy at a charge of +1 isn't plain r²SCAN's, whose self-interaction tends to spread a carrier. The trapped electron's energy is taken from its orbital, as calculated in the same structure without that carrier.", "At a charge of +2, its nearest Zr (at first 2.06 Å away) moves about 0.3 Å outwards, and its nearest Ti (at first 2.11 Å away) moves about 0.2 Å outwards. At a charge of +1, with one unpaired electron and 94% of the atoms' spin on one Ti, its nearest Zr (at first 2.06 Å away) moves about 0.3 Å outwards, and its nearest Ti (at first 2.11 Å away) moves about 0.15 Å outwards. At a charge of 0, its nearest Zr (at first 2.06 Å away) moves about 0.2 Å outwards, and its nearest Ti (at first 2.11 Å away) moves about 0.05 Å outwards.", "At a charge of +1, DD-RSH-CAM leaves a force of 0.8 eV/Å, net of any in the perfect cell, on an atom, so that state might gain up to some tenths of an eV by relaxing. With self-interaction taken out, the study in r²SCAN traps an electron 0.35 eV from the conduction-band bottom, at a charge of +1. Methods can differ by half an eV or more on such a carrier, even on one structure.", "No run was made at a negative charge, since the search stops where PBEsol shows no level of the defect's own for more electrons, so such a state isn't ruled out."]}, "run_times": {"this_property": ["Our DFT code, r²SCAN DFPT permittivity and Born charges with their ground state (20 atoms, 32 k-points, 32-point k-mesh for the density and further k-points of its own for the field's response): 20 s on 16 vCPUs (AMD EPYC).", "Our DFT code, RPA@r²SCAN dielectric matrix at one q-point with its ground state (20 atoms, 2 k-points, 1,196 empty bands, 150 eV screening cutoff): 32 s on 16 vCPUs (AMD EPYC).", "Our DFT code, DD-RSH-CAM single point (20 atoms, 3×3×3 k-mesh): 45 s on 16 vCPUs (AMD EPYC).", "Our DFT code, DD-RSH-CAM's screened stand-in single point with band energies (20 atoms, 3×3×3 k-mesh, bands at 1 k-point): 51 s on 16 vCPUs (AMD EPYC).", "Our DFT code, r²SCAN single point, 2 runs (20 atoms): 13 s (32 k-points) and 26 s (192 k-points) on 4 vCPUs (AMD EPYC).", "Our DFT code, HSE06 single point with band energies (20 atoms, 3×3×3 k-mesh, bands at 1 k-point): 29 s on 16 vCPUs (AMD EPYC).", "Our DFT code, r²SCAN single point with band energies (20 atoms, 4×4×4 k-mesh, bands at 4 k-points): 9 s on 4 vCPUs (AMD EPYC).", "Our DFT code, r²SCAN DFPT Γ-point phonons, permittivity and Born charges with their ground state (20 atoms, 32 k-points, 32-point k-mesh for the density and further k-points of its own for the field's response): 47 s on 16 vCPUs (AMD EPYC).", "pydefect, finite-size charge corrections, 11 runs: 2 to 3 s each on 4 vCPUs, summing to 30 s.", "Its runs, timed or not, include those on the perfect crystal, and the semilocal search for the defect's structures."]}}